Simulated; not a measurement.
{"material": "amorphous Si₈₉Ca₁₁ oxynitride with 59% N", "nominal_atomic_percent": {"Ca": 4.47, "N": 35.01, "O": 24.33, "Si": 36.19}, "how_its_cells_were_made": "The learned potential PET-MAD-S 1.6 cooled 6 melts of about 100 atoms (starting temperature 3700 to 4000 K) at 81 to 88 K/ps, with its pressure corrected to DFT's, to 45% of their starting temperature, and then to 300 K in a few ps. VASP, in r²SCAN+rVV10 without spin, then relaxed each glass's atoms and volume at 0 K. Springs kept the hot anions from pairing. So fast a quench leaves more disorder than a real glass has, and the composition may really crystallise or unmix.", "cell": "Number 4 of 6. One cell's values scatter about the glass's.", "atoms_in_the_cell": {"Ca": 4, "N": 34, "O": 25, "Si": 36}, "structure": {"method": "A learned potential's quench, last relaxed in r²SCAN+rVV10 by our DFT code.", "cubic_cell_side_angstrom": 10.571, "positions_angstrom": {"Ca": [[0.25, 9.08, 8.48], [3.17, 3.79, 9.93], [0.77, 5.95, 3.77], [8.37, 10.43, 10.37]], "N": [[9.02, 2.27, 5.57], [4.89, 9.22, 4.5], [10.08, 0.8, 7.92], [1.89, 1.34, 1.74], [8.08, 4.32, 0.71], [4.17, 7.33, 5.94], [6.11, 10.38, 0.44], [0.1, 10.09, 0.29], [8.8, 3.02, 3.08], [6.42, 3.95, 8.82], [0.22, 4.53, 1.78], [0.99, 3.34, 7.73], [1.8, 8.21, 10.22], [6.37, 6.72, 8.18], [1.0, 9.45, 2.67], [7.74, 4.73, 6.6], [5.68, 4.69, 2.28], [2.88, 5.4, 1.12], [8.13, 8.44, 4.24], [2.11, 0.07, 4.59], [0.4, 3.97, 4.84], [8.72, 7.47, 6.74], [6.56, 9.06, 6.52], [6.59, 3.24, 4.58], [2.49, 5.22, 6.24], [7.3, 1.83, 7.16], [1.02, 5.47, 9.69], [7.16, 1.96, 9.95], [2.77, 2.83, 5.66], [5.62, 6.05, 0.33], [3.68, 6.23, 8.73], [0.38, 8.39, 5.36], [6.78, 0.54, 4.18], [2.3, 0.84, 7.41]], "O": [[9.12, 6.03, 4.62], [1.38, 1.8, 9.76], [6.54, 6.07, 4.47], [4.28, 1.21, 3.11], [4.78, 1.67, 8.3], [4.44, 1.98, 0.67], [1.78, 7.38, 7.72], [4.54, 7.03, 2.79], [3.58, 10.51, 9.72], [10.28, 5.47, 7.22], [0.59, 7.1, 1.58], [8.17, 8.88, 8.86], [4.45, 0.92, 5.64], [5.05, 4.44, 6.77], [4.86, 8.32, 9.9], [6.7, 2.02, 2.0], [4.28, 4.7, 4.34], [8.74, 10.16, 5.89], [7.79, 6.49, 2.23], [9.87, 2.11, 0.76], [3.73, 9.91, 1.47], [9.26, 3.83, 9.04], [4.14, 9.58, 7.42], [0.04, 1.36, 3.71], [2.47, 7.75, 4.01]], "Si": [[1.42, 3.86, 6.12], [0.62, 1.12, 0.5], [7.82, 3.6, 9.8], [10.0, 2.76, 4.28], [1.15, 5.6, 0.93], [0.93, 8.72, 1.04], [7.34, 2.14, 3.46], [7.84, 6.8, 3.82], [7.26, 9.7, 5.03], [5.16, 6.82, 9.45], [3.07, 6.58, 7.05], [6.91, 5.4, 1.32], [6.36, 5.1, 7.56], [3.74, 0.37, 8.2], [4.93, 8.84, 6.24], [5.85, 4.64, 3.94], [1.45, 9.01, 4.28], [3.54, 0.97, 1.67], [9.47, 3.55, 1.58], [6.3, 2.22, 8.46], [2.1, 6.88, 9.31], [9.35, 8.52, 5.51], [0.95, 1.67, 8.16], [3.78, 4.19, 5.77], [4.65, 9.69, 0.11], [8.89, 1.09, 6.79], [4.43, 5.79, 1.66], [4.08, 7.71, 4.18], [6.08, 1.44, 0.65], [1.26, 0.52, 3.13], [2.82, 1.14, 5.75], [7.43, 8.08, 7.69], [0.06, 4.55, 8.54], [7.6, 3.11, 5.98], [9.0, 5.84, 6.3], [5.05, 0.35, 4.23]]}}, "density": {"method": "The volume that VASP's r²SCAN+rVV10 gave after the learned potential's quench.", "known_error": "It was 4% from the measured density (root mean square) in 45 oxide glasses and dense films.", "g_per_cm3": 2.88}, "thermal_conductivity": {"method": "Calculated by the harmonic theory of Allen and Feldman, in r²SCAN+rVV10 without spin, by our plane-wave PAW DFT code. That relaxed the cell's atoms again at its volume, to 0.003 eV/Å, and found its force constants by perturbation theory, at 500 eV and Γ. They were interpolated to 4×4×4 wavevectors, with the long-ranged forces of the Born charges. A mode's diffusivity sums its couplings to the others by the heat flux, and we gave that sum's delta function a Gaussian's standard deviation of 1.7 meV, which is four spacings of the lower half of the modes. The modes have Bose–Einstein statistics, and the structure is frozen at every temperature. Anharmonicity, the long free paths of sound waves, any electrons' heat and a film's interfaces are left out.", "known_error": "It usually reads low, and it failed its check on films. For about 55 bulk oxide glasses at room temperature, it gave a median 0.8 of the measured value, and 0.65 to 1.1 for eight in ten. About a quarter of those were measured as diffusivities, which we multiplied by our own heat capacities. For 19 oxide and nitride films the median was 0.8 too, but that range was 0.5 to 1.6, and it predicted the changes between one laboratory's films no better than assuming none. In–Zn and In–Ga–Zn oxides read 0.45 to 0.75, and no oxide of Hf or Zr could be checked. Other temperatures are nearly unchecked, and the cold values can be much lower still, as Si₃N₄'s was at 100 K.", "at_300_k_w_per_m_k": 1.16, "along_x_y_and_z_at_300_k_w_per_m_k": [1.19, 1.09, 1.2], "by_temperature_w_per_m_k": {"100 K": 0.448, "150 K": 0.706, "200 K": 0.902, "250 K": 1.05, "300 K": 1.16, "400 K": 1.31, "500 K": 1.41, "600 K": 1.47}}, "dielectric_response": {"method": "Perturbation theory in r²SCAN+rVV10 by our DFT code, on a shifted 2×2×2 mesh, with the ions' part from the harmonic modes at Γ. One soft mode can dominate that part in a cell.", "known_error": "These weren't themselves checked against measurements. In 356 oxide cells both constants were a median 2% above those of a method in VASP, whose static constant erred by about 25% against measured oxides. That one was 1.6 to 1.8 times too high for five of nine films with much La or Zr, and only 0.4 to 0.6 of the four highest measured constants, those of Nb₂O₅, SrTa₂O₆, LaLuO₃ and a bismuth borate.", "electronic_dielectric_constant": 3.38, "static_dielectric_constant": 8.29, "mean_born_charges_e": {"Ca": 2.45, "N": -2.3, "O": -1.97, "Si": 3.26}}, "run_times": ["r²SCAN+rVV10 relaxation, perturbation theory with a field and Allen–Feldman sums in our DFT code (99 atoms): 355 s on 16 vCPUs (AMD EPYC)."]}